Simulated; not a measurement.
{"formula": "Ta5Mn4P4", "space_group": "I4/m", "property": "relaxed structure and formation energy", "method": {"name": "r²SCAN", "program": "dft", "known_error": "On magnetic metals in our tests, it missed measured formation enthalpies by 0.08 eV per atom and volumes by 2% on average. Its competing phases and elements may have used any of our builds. Put on one zero, their energies agreed within 0.13 meV per atom in nine of ten, but about one magnetic run in fifty ended in another state."}, "notes": ["A learned potential took the relaxation's first steps, and DFT finished it. No distortion of lower symmetry was looked for, except any that an order of spins or orbitals brings, so the crystal may be unstable against one.", "The values with spin–orbit coupling rest on a further run, with no atom moved and the spins started along c. All the others leave it out.", "The hull is built from a list of measured and predicted phases of these elements, in the same method. Most of those were relaxed by a learned potential and then loosely by DFT, which in a few left the potential's cell as it was.", "In our tests the cohesive energies of 22 transition metals missed by 0.4 eV per atom on average, and a compound carries its elements' errors in proportion.", "The states at the Fermi level are averaged over about 0.1 eV.", "A label such as Ta1 counts that element's sites, in the structure's order.", "The formation energy is relative to bcc Ta, antiferromagnetic δ-Mn (lower in r²SCAN than its usual form) and black P (measured enthalpies usually start from red P or else from white P, which lies higher).", "Our list of phases has no other structure of this formula, so none was compared.", "r²SCAN can give a metal moments that are too large, or that the real one lacks, and can choose the wrong order."], "caution": "Some of these results are doubtful; see the notes after them.", "structure": {"cell": {"a": 10.02, "c": 3.511}, "sites": [["Ta", "2a", 0, 0, 0], ["Ta", "8h", 0.301, 0.3709, 0], ["Mn", "8h", 0.1029, 0.5802, 0], ["P", "8h", 0.0575, 0.2524, 0]], "relaxed_in": "r²SCAN", "before_relaxation": {"source": "a guess, made by putting other elements into another crystal's structure, and relaxing or resizing it with learned potentials", "space_group": "I4/m", "cell": {"a": 10.181, "c": 3.493}, "sites": [["Ta", "2a", 0, 0, 0], ["Ta", "8h", 0.3037, 0.369, 0], ["Mn", "8h", 0.1065, 0.5874, 0], ["P", "8h", 0.0564, 0.2493, 0]]}}, "values": {"formation_energy_eV_per_atom": -0.714, "energy_above_hull_meV_per_atom": 21, "cohesive_energy_eV_per_atom": 5.81, "band_gap_eV": 0.0, "states_at_fermi_level_per_eV_per_atom": 0.49, "unenhanced_sommerfeld_coefficient_mJ_per_K2_per_mol_of_atoms": 1.16, "density_g_per_cm3": 11.76, "volume_Å3_per_atom": 13.56, "magnetic_order": "antiferromagnetic", "kind_of_order_is_decided_in_this_method": true, "net_moment_μB_per_formula_unit": 0.0, "formation_energy_with_spin_orbit_eV_per_atom": -0.714, "band_gap_with_spin_orbit_eV": 0.0, "states_at_fermi_level_with_spin_orbit_per_eV_per_atom": 0.5, "dimensions_of_bonding": 3, "is_polar": false, "nearest_neighbours_Å": {"Mn–P": 2.29, "Ta–P": 2.57}, "neighbours": {"Ta1": "4 P at 2.59 Å and 10 Ta (8 at 2.95 and 2 at 3.51 Å)", "Ta2": "5 P (2 at 2.57, 2 at 2.62 and 1 at 2.71 Å), 4 Mn (2 at 2.84, 1 at 2.89 and 1 at 2.94 Å) and 8 Ta at 2.95 to 3.51 Å", "Mn": "3 P (2 at 2.29 and 1 at 2.32 Å), 5 Mn (4 at 2.55 and 1 at 2.62 Å) and 4 Ta (2 at 2.84, 1 at 2.89 and 1 at 2.94 Å)", "P": "3 Mn (2 at 2.29 and 1 at 2.32 Å) and 6 Ta at 2.57 to 2.71 Å"}, "lowest_mixture_of_other_formulas": [{"formula": "TaMnP", "space_group": "Pnma", "share_of_atoms": 0.846, "formation_energy_eV_per_atom": -0.78, "structure_is_from": "the Materials Project"}, {"formula": "Ta3P", "space_group": "P4_2/nbc", "share_of_atoms": 0.103, "formation_energy_eV_per_atom": -0.669, "structure_is_from": "the Materials Project"}, {"formula": "TaMn", "space_group": "Pm-3m", "share_of_atoms": 0.051, "formation_energy_eV_per_atom": -0.131, "structure_is_by_analogy": true}], "energy_above_that_mixture_meV_per_atom": 21}, "notes_on_the_results": {"notes": ["Through its 4 P, Ta1 shares edges with 8 Ta, and corners with 4 Ta (Ta–P–Ta 129°) and 12 Mn. Through its 5 P, Ta2 shares edges with 8 Ta and 4 Mn, and corners with 9 Ta (Ta–P–Ta 129 to 139°) and 7 Mn. Through its 3 P, Mn shares edges with 4 Ta, and corners with 10 Ta and 6 Mn (Mn–P–Mn 67 to 100°).", "The relaxed crystal is itself among the listed phases, one built by analogy with a form of Ta₅Ni₄P₄.", "In its magnetic order, a distortion strains the crystal by up to 0.5% and shifts atoms by up to 0.03 Å, which is averaged out in the structure that is given."]}, "run_times": {"relaxation_and_ground_state": ["The learned potential PET-OMat, first guess at the structure, which DFT may not use (13 atoms): 12 s on 4 vCPUs (AMD EPYC).", "r²SCAN single point, 3 runs (13 atoms): from 12 s (320 k-points, light settings) to 24 s (81 k-points, spin-polarised) on 4 vCPUs (AMD EPYC), summing to 52 s.", "r²SCAN single point, 32 runs: from 6 s (13 atoms, 648 k-points) to 3.3 min (26 atoms, 160 k-points, spin-polarised, light settings) on 16 vCPUs, summing to 18 min.", "r²SCAN relaxation, 8 runs (spin-polarised): from 15 s (13 atoms, 324 k-points, 3 steps) to 63 s (13 atoms, 324 k-points, 7 steps) on 16 vCPUs (AMD EPYC), summing to 4.8 min.", "r²SCAN single point with band energies (26 atoms, 300 k-points, bands at 180 k-points, spin-polarised): 95 s on 16 vCPUs (AMD EPYC).", "r²SCAN single point with density of states (26 atoms, 54 k-points, 432-point k-mesh for the density of states, spin-polarised): 42 s on 16 vCPUs (AMD EPYC).", "r²SCAN+SOC single point with density of states (26 atoms, 54 k-points, 432-point k-mesh for the density of states): 2.3 min on 16 vCPUs (AMD EPYC).", "Together these used 7.4 vCPU-hours."]}}